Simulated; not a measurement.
{"formula": "MgV2Rh3Sb3", "space_group": "Cc", "property": "band gap", "method": {"name": "HSE06, without phonons or spin–orbit coupling, but for the values that name the coupling", "program": "dft", "known_error": "In our tests on 13 compounds of Ru, Rh or Os without moments, to which it gave under 2.3 eV, HSE06's gap was always wider than the measured one, by 0.35 eV on average."}, "notes": ["The change that spin–orbit coupling makes to the gap is from HSE06 made self-consistent with it.", "Coordinates of k are in the reciprocal axes of the conventional cell."], "values": {"band_gap_eV": 1.18, "gap_type": "direct", "valence_top_at": "zone-boundary point k = (0, 1, 0)", "conduction_bottom_at": "zone-boundary point k = (0, 1, 0)", "least_direct_gap_eV": 1.18, "band_gap_with_spin_orbit_eV": 1.15, "gap_type_with_spin_orbit": "indirect, but nearly direct", "least_direct_gap_with_spin_orbit_eV": 1.17}, "structure": {"cell": {"a": 7.439, "b": 12.838, "c": 7.46, "beta": 109.75}, "sites": [["Mg", "4a", 0, 0.0848, 0], ["V", "4a", 0.0016, 0.2507, 0.5075], ["V", "4a", 0.0066, 0.4163, 0.0076], ["Rh", "4a", 0.3617, 0.4041, 0.1123], ["Rh", "4a", 0.3724, 0.2395, 0.64], ["Rh", "4a", 0.3972, 0.0838, 0.1394], ["Sb", "4a", 0.2462, 0.0777, 0.7602], ["Sb", "4a", 0.2499, 0.2453, 0.2625], ["Sb", "4a", 0.2622, 0.4187, 0.7458]], "relaxed_in": "r²SCAN", "starting_structure": "a calculated one from the Open Quantum Materials Database"}, "ground_state": {"method": "r²SCAN", "program": "dft", "energy_above_hull_meV_per_atom": 0, "band_gap_eV": 0.54, "band_gap_with_spin_orbit_eV": 0.53, "magnetic_order": "none"}, "notes_on_the_results": {"notes": ["The valence bands are as high at a point near k = (0.59, 0.05, −0.05), to within 0.01 eV."]}, "run_times": {"this_property": ["HSE06 single point with band energies, 2 runs (18 atoms): 28 s (18 k-points, bands at 2 k-points) and 68 s (60 k-points, bands at 7 k-points) on 16 vCPUs (AMD EPYC).", "HSE06+SOC single point with band energies (18 atoms, 18 k-points, bands at 2 k-points): 5.0 min on 32 vCPUs (Intel Xeon).", "Together these used 3.1 vCPU-hours."]}}